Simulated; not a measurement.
{"formula": "Na2Ba2UO2S4", "space_group": "P-1", "property": "point defect", "of": {"defect": "S vacancy", "site": ["S", "2i", 0.319, 0.6576, 0.8196]}, "method": {"name": "DD-RSH-CAM supercell at one k-point, with the atoms held where r²SCAN left them after a search in PBEsol, and corrected for its size", "program": "VASP 6.6.1, with our DFT code for the band gap and the permittivities, and pydefect 0.10.1 for the correction", "known_error": "Seven anion vacancies' levels were 0.2 eV from measured ones on average."}, "notes": ["The remaining notes are on the crystal's structure and ground state.", "The gap in r²SCAN is typically 20 to 30% too narrow, by our tests."], "caution": "Some of these results are doubtful; see the notes after them.", "structure": {"cell": {"a": 6.394, "b": 6.744, "c": 6.793, "alpha": 81.21, "beta": 67.13, "gamma": 72.77}, "sites": [["Na", "2i", 0.1291, 0.4063, 0.2104], ["Ba", "2i", 0.4187, 0.8095, 0.3247], ["U", "1a", 0, 0, 0], ["O", "2i", 0.2353, 0.0845, 0.0445], ["S", "2i", 0.1016, 0.1988, 0.6177], ["S", "2i", 0.319, 0.6576, 0.8196]], "relaxed_in": "r²SCAN", "starting_structure": "a measured one from the Crystallography Open Database"}, "values": {"host_band_gap_eV": 3.66, "stable_charges": [2, 1, 0], "further_charges_may_be_stable": true, "transition_levels": [{"charges": "+2/+1", "above_valence_band_eV": 1.86, "below_conduction_band_eV": 1.8}, {"charges": "+1/0", "above_valence_band_eV": 2.99, "below_conduction_band_eV": 0.67}]}, "ground_state": {"method": "r²SCAN", "program": "our DFT code", "energy_above_hull_meV_per_atom": 0, "magnetic_order": "none"}, "notes_on_the_results": {"notes": ["Charges from +2 to 0 were calculated, in a supercell of 55 atoms whose images lie 10.6 Å apart. There, at one mean-value k-point, away from Γ, VASP relaxed six defect structures with PBEsol, and then, with r²SCAN, the best at each charge that the defect held. A relaxation stops, often at its first step in the second functional, once it is predicted to gain under 4 meV more in the first or 8 meV in the second, and that gain is counted. One that runs out of steps may have up to 50 meV left. The size correction (after Kumagai and Oba) uses a static permittivity of 10.6 to 15.3 by axis. Of two sites it is on the one that is lowest at a charge of +2, by 0.43 eV in PBEsol. Its other charges were started only there, and on another site its levels may differ.", "VASP then ran DD-RSH-CAM on three of the defect's structures and on the perfect cell, with the atoms held. Those are the states that were stable in r²SCAN or might become so, and the hybrid hasn't tested any other charge. The valence-band top is the perfect cell's highest level, moved by r²SCAN's step from its k-point to the true top, and the gap of 3.7 eV is DD-RSH-CAM's by our DFT code. These values leave out spin–orbit coupling, which narrows the ground state's gap by 0.07 eV. DD-RSH-CAM's share of exact exchange falls from 100% at short range to 21% at long range, which is the inverse of the crystal's electronic permittivity, and is half way between at 0.4 Å. Where a band edge is made of f levels, DD-RSH-CAM's gap can be far too wide. In our tests of CeO₂ and ThO₂, whose f shells are empty, it is 5.0 and 7.3 eV, where HSE06 gives 3.6 and 6.1.", "As the Fermi level rises through the gap, the defect's charge goes from +2 to +1, then 0. (+2/+1) lies 1.86 eV above the valence-band top and 1.80 eV below the conduction-band bottom. (+1/0) lies 2.99 eV above the valence-band top and 0.67 eV below the conduction-band bottom. No negative state was found to be stable in the gap.", "Counting from the valence-band top, the study from r²SCAN's energies, in HSE06's gap of 2.6 eV, has (+2/+1) at 0.92 eV; (+1/0) not settled. That puts (+2/+1) 1.63 eV below HSE06's conduction-band bottom.", "At a charge of +2, its nearest U (at first 2.67 Å away) moves about 0.1 Å outwards, its 2 nearest Na (at first 2.96 to 3.11 Å away) move by 0.2 to 0.6 Å outwards, and its 2 nearest Ba (at first 3.20 to 3.23 Å away) move about 0.2 Å outwards. At a charge of +1, with one unpaired electron and 89% of the atoms' spin on one U, its nearest U (at first 2.67 Å away) moves about 0.1 Å outwards, its 2 nearest Na (at first 2.96 to 3.11 Å away) move by 0.2 to 0.6 Å outwards, and its 2 nearest Ba (at first 3.20 to 3.23 Å away) move about 0.2 Å outwards. At a charge of 0, its nearest U (at first 2.67 Å away) moves about 0.2 Å outwards, its 2 nearest Na (at first 2.96 to 3.11 Å away) move by 0.2 to 0.5 Å outwards, and its 2 nearest Ba (at first 3.20 to 3.23 Å away) move about 0.25 Å outwards.", "At a charge of 0, DD-RSH-CAM leaves a force of 4.9 eV/Å, net of any in the perfect cell, on an atom, so that state might gain up to some tenths of an eV by relaxing.", "Much of the conduction-band bottom lies on U, whose 5f levels r²SCAN misplaces, so the defect's levels are less sure than usual. No run was made at a negative charge, since the search stops where PBEsol shows no level of the defect's own for more electrons, so such a state isn't ruled out."]}, "run_times": {"this_property": ["Our DFT code, r²SCAN DFPT permittivity and Born charges with their ground state (11 atoms, 120 k-points, 288-point k-mesh for the field's response in a reduced basis, 8×8×8 k-mesh for the sum of the electric susceptibility): 3.5 min on 16 vCPUs (AMD EPYC).", "Our DFT code, RPA@r²SCAN dielectric matrix at one q-point with its ground state (11 atoms, 4 k-points, 1,074 empty bands, 150 eV screening cutoff): 41 s on 16 vCPUs (Intel Xeon).", "Our DFT code, DD-RSH-CAM single point (11 atoms, 75 k-points): 99 s on 32 vCPUs (Intel Xeon).", "Our DFT code, DD-RSH-CAM's screened stand-in single point with band energies (11 atoms, 75 k-points, bands at 4 k-points): 2.4 min on 32 vCPUs (Intel Xeon).", "Our DFT code, r²SCAN single point (11 atoms, 36 k-points): 7 s on 4 vCPUs (AMD EPYC).", "Our DFT code, HSE06 single point with band energies (11 atoms, 75 k-points, bands at 4 k-points): 3.0 min on 32 vCPUs (AMD EPYC).", "Our DFT code, r²SCAN single point with band energies (11 atoms, 80 k-points, bands at 4 k-points): 20 s on 4 vCPUs (AMD EPYC).", "Our DFT code, r²SCAN DFPT Γ-point phonons, permittivity and Born charges with their ground state (11 atoms, 120 k-points, 288-point k-mesh for the field's response in a reduced basis, 8×8×8 k-mesh for the sum of the electric susceptibility): 7.3 min on 16 vCPUs (AMD EPYC).", "pydefect, finite-size charge corrections, 8 runs: 2 to 3 s each on 4 vCPUs, summing to 20 s.", "Its runs, timed or not, include those on the perfect crystal, and the semilocal search for the defect's structures."]}}